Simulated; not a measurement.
{"formula": "Sc3Hf2N4", "space_group": "C2/m", "property": "optical response and colour of a metal", "method": {"name": "r²SCAN", "program": "dft", "known_error": "In our tests on 21 metals, its reflectance near 633 nm missed the measured one by 4 percentage points in the median, but by 19 to 28 in copper, TiN and AuAl₂, and in an earlier test by 38 in VN."}, "notes": ["The spectrum is that of independent particles, without local fields or spin–orbit coupling. The free electrons' damping isn't calculated, but taken as 0.1 eV. The transitions between bands are smeared by 0.1 eV, and their lifetimes, which would smooth peaks and dips, are left out.", "A reflectance is a flat surface's at normal incidence, and the colour is that of its mirror reflection in daylight. They and ε are means over polarisations. The film is free-standing and has that mean ε, and the sunlight is AM1.5G. The sphere is far smaller than the wavelength, and a value for a range is a mean over photon energy.", "The lowest plasmon is taken as the first energy at which ε₁ rises through zero with an ε₂ under 2, or under 5 if that zero is sharp. The strongest peak of energy loss can lie far higher. Over 8 eV ε₁ often grazes zero, so the plasmon can be many eV wide, and another zero could have counted. Its energy hasn't been tested against measurement."], "values": {"unscreened_plasma_energy_of_free_electrons_eV": 2.99, "least_unscreened_plasma_energy_over_polarisations_eV": 2.66, "polarisation_of_plasmon_and_onset": "in the direction in which the crystal conducts best", "lowest_plasmon_eV": 13.63, "interband_onset_eV": null, "reflectance_percent": {"450 nm": 42, "550 nm": 50, "633 nm": 49, "650 nm": 48}, "permittivity_at_633_nm": {"ε1": 1.8, "ε2": 15}, "interband_ε2": {"0.5 eV": 46, "0.75 eV": 27, "1 eV": 21, "1.25 eV": 16, "1.5 eV": 15, "2 eV": 15, "3 eV": 5.0, "5 eV": 5.1}, "colour_CIELAB": {"L*": 76, "a*": -4, "b*": 9, "C*": 10}, "sunlight_absorbed_by_an_opaque_piece_percent": 51, "daylight_through_a_10_nm_film_percent": 32, "width_of_hyperbolic_range_eV": 0.0, "absorption_of_a_small_sphere_in_water_um2_per_um3": {"400 to 700 nm": 26, "700 to 1350 nm": 7.9}, "mean_interband_ε2_from_800_to_2500_nm": 23}, "structure": {"cell": {"a": 10.629, "b": 3.216, "c": 7.821, "beta": 120.38}, "sites": [["Sc", "2a", 0, 0, 0], ["Sc", "4i", 0.2045, 0, 0.8069], ["Hf", "4i", 0.3953, 0, 0.6099], ["N", "4i", 0.1993, 0, 0.3011], ["N", "4i", 0.4023, 0, 0.1045]], "relaxed_in": "r²SCAN", "starting_structure": "a calculated one from the Alexandria database"}, "ground_state": {"method": "r²SCAN", "program": "dft", "energy_above_hull_meV_per_atom": 76, "magnetic_order": "none"}, "notes_on_the_results": {"notes": ["The free electrons' plasma energy is 2.99 eV (3.2 at 20° from a, 3.1 along b and 2.7 at 50° from c). The plasmon is given for light polarised in the direction in which the crystal conducts best. That polarisation's ε₁ first rises through zero at 1.23 eV, but with an ε₂ of 13 that is too damped to count as a plasmon. The lowest zero that is sharp, or has little loss, is the plasmon at 13.63 eV.", "For light polarised in the direction in which the crystal conducts best, the ε₂ of the transitions between bands is already over 1 at 0.3 eV, the lowest energy that is looked at, so no onset is given. A clear window, in which it stays under 1 just above the plasmon, is looked for only where the plasmon lies under 5 eV.", "At 633 nm, by axis, ε is −5.5 + 16i nearly perpendicular to the ab plane, 3.0 + 14i along b and 7.9 + 16i at 7° from a. Depending on the polarisation, the reflectance runs from 44 to 58%, a contrast of 13 points by the unrounded values.", "Between 0.5 and 5 eV, a small sphere of it in water absorbs with its most prominent peak at 2.91 eV, where its cross-section for each volume is 43 μm² per μm³ and ε is −2.2 + 6.3i for the polarisation that absorbs most. The sphere's plasmon needs ε₁ near −3.5 and a small ε₂.", "From 1.64 eV to 2.29 eV, ε₁ is negative for one polarisation and positive for another, and that is the widest of several such stretches. But to count as hyperbolic it has to be larger in size than ε₂ in both, and no such range is 0.05 eV wide. Within that stretch it comes nearest at 2.02 eV, where ε is −5.6 + 14i nearly perpendicular to the ab plane and 6.6 + 17i at 8° from a."]}, "run_times": {"this_property": ["r²SCAN single point with independent-particle optics (9 atoms, 525 k-points, 62 empty bands): 34 min on 4 vCPUs (AMD EPYC)."]}}